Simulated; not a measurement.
{"series": "added X (19.6 per nm², or 2 for each (1×1) cell of the unreconstructed face), on bare HfN(100)", "what_changes": "the halogen X", "about": "These values are gathered from the members' own records, and the series may have further members that aren't given here. A pair of members is compared in the methods that have both. The methods disagree on it if two put it in opposite orders, each by more than any stated margin, and it's otherwise too close to tell if one is within that margin. Signs are counted likewise. A percentage is null where the mean size is within the margin. Agreement between methods doesn't show that they're right.", "quantities": [{"quantity": "the mean energy of 1/2 X₂(g) → X(surface), in eV", "methods_and_checks": ["r²SCAN+rVV10, on the lowest structures that a search on learned potentials and DFT's relaxations found. A mean or a change counts from the starting surface. RPBE and rev-vdW-DF2 are single points on the r²SCAN+rVV10 structures and lattice, and of those only rev-vdW-DF2 has dispersion. The cell keeps the untreated lattice, so a modified layer can be strained. Energies have no zero-point, thermal or spin–orbit terms, and none is a barrier. These values haven't been checked against measurements."], "members": [{"member": "F", "note": "Back bonds broken in the cell: 16. Added atoms that lie beneath a neighbour: 8. Atoms other than H, N, O, S and halogens that lie over 1.2 Å from the starting places that they best match: 8 Hf (up to 4.4 Å; 8 lifted by over 1.5 Å, and at most 4.4). With so many moved, another matching of the atoms could give far fewer broken and new bonds. The added atoms have parted a group of 32 of its own atoms from the rest, so which atom came from where is unsure. Its own record lists a doubt.", "r²SCAN+rVV10": -4.85, "RPBE": -4.41, "rev-vdW-DF2": -4.49}, {"member": "Cl", "note": "Back bonds broken in the cell: 16. Added atoms that lie beneath a neighbour: 8. Atoms other than H, N, O, S and halogens that lie over 1.2 Å from the starting places that they best match: 8 Hf (up to 5.4 Å; 8 lifted by over 1.5 Å, and at most 5.4). With so many moved, another matching of the atoms could give far fewer broken and new bonds. The added atoms have parted a group of 32 of its own atoms from the rest, so which atom came from where is unsure. Its own record lists a doubt.", "r²SCAN+rVV10": -2.64, "RPBE": -2.01, "rev-vdW-DF2": -2.31}], "agreement": {"margin": 0.03, "all methods": {"on_each_member's_sign": {"agree": 2, "disagree": 0}, "on_each_pair's_order": {"agree": 1, "disagree": 0}}, "RPBE against r²SCAN+rVV10": {"on_each_member's_sign": {"agree": 2, "disagree": 0}, "on_each_pair's_order": {"agree": 1, "disagree": 0}, "mean_difference": 0.535, "mean_absolute_difference_as_percent_of_the_mean_size": 14.3, "mean_absolute_difference_in_changes_between_members_as_percent_of_their_mean_size": 8.6}, "rev-vdW-DF2 against r²SCAN+rVV10": {"on_each_member's_sign": {"agree": 2, "disagree": 0}, "on_each_pair's_order": {"agree": 1, "disagree": 0}, "mean_difference": 0.345, "mean_absolute_difference_as_percent_of_the_mean_size": 9.2, "mean_absolute_difference_in_changes_between_members_as_percent_of_their_mean_size": 1.4}}}, {"quantity": "the change of the work function, in eV", "methods_and_checks": ["r²SCAN+rVV10, on the lowest structures that a search on learned potentials and DFT's relaxations found. A mean or a change counts from the starting surface. RPBE and rev-vdW-DF2 are single points on the r²SCAN+rVV10 structures and lattice, and of those only rev-vdW-DF2 has dispersion. The cell keeps the untreated lattice, so a modified layer can be strained. Energies have no zero-point, thermal or spin–orbit terms, and none is a barrier. These values haven't been checked against measurements. A rebuilt layer's shift of levels depends on the structure that its search ended in, which all the methods share. In 76 such layers a second search moved it by a mean 22% (0.24 eV) in r²SCAN+rVV10, and by up to 2 eV, with a change of sign. It moved 78 plain overlayers' shifts by a mean 4%, and seven of those by 0.05 to 0.5 eV."], "members": [{"member": "F", "note": "Its own record lists a doubt.", "r²SCAN+rVV10": 4.69, "RPBE": 4.66, "rev-vdW-DF2": 4.38}, {"member": "Cl", "note": "Its own record lists a doubt.", "r²SCAN+rVV10": 3.34, "RPBE": 3.36, "rev-vdW-DF2": 3.04}], "agreement": {"margin": 0.03, "all methods": {"on_each_member's_sign": {"agree": 2, "disagree": 0}, "on_each_pair's_order": {"agree": 1, "disagree": 0}}, "RPBE against r²SCAN+rVV10": {"on_each_member's_sign": {"agree": 2, "disagree": 0}, "on_each_pair's_order": {"agree": 1, "disagree": 0}, "mean_difference": -0.005, "mean_absolute_difference_as_percent_of_the_mean_size": 0.6, "mean_absolute_difference_in_changes_between_members_as_percent_of_their_mean_size": 3.7}, "rev-vdW-DF2 against r²SCAN+rVV10": {"on_each_member's_sign": {"agree": 2, "disagree": 0}, "on_each_pair's_order": {"agree": 1, "disagree": 0}, "mean_difference": -0.305, "mean_absolute_difference_as_percent_of_the_mean_size": 7.6, "mean_absolute_difference_in_changes_between_members_as_percent_of_their_mean_size": 0.7}}}, {"quantity": "the energy to take off HfX(g), in eV", "methods_and_checks": ["r²SCAN+rVV10. Each value is one local removal from the lowest structure that a search found, with ligands from within 5 Å. What stays behind was only relaxed, so a value is an upper bound, and can jump by several eV between members with the atom that was within reach and how well its hole heals. All the methods share those structures, so their agreement doesn't make such a jump a trend in etching. None has been checked against a measurement. RPBE and rev-vdW-DF2 are single points on the r²SCAN+rVV10 structures and lattice, and of those only rev-vdW-DF2 has dispersion. The cell keeps the untreated lattice, so a modified layer can be strained. Energies have no zero-point, thermal or spin–orbit terms, and none is a barrier."], "members": [{"member": "F", "note": "Bonds cut: 5 Hf–N. It had 1 of its 1 ligand already. Its own record lists a doubt.", "r²SCAN+rVV10": 7.83, "RPBE": 6.19, "rev-vdW-DF2": 7.56}, {"member": "Cl", "note": "Bonds cut: 5 Hf–N. It had 1 of its 1 ligand already. Its own record lists a doubt.", "r²SCAN+rVV10": 8.19, "RPBE": 6.02, "rev-vdW-DF2": 7.97}], "agreement": {"margin": 0.03, "all methods": {"on_each_member's_sign": {"agree": 2, "disagree": 0}, "on_each_pair's_order": {"agree": 0, "disagree": 1}}, "RPBE against r²SCAN+rVV10": {"on_each_member's_sign": {"agree": 2, "disagree": 0}, "on_each_pair's_order": {"agree": 0, "disagree": 1}, "mean_difference": -1.9, "mean_absolute_difference_as_percent_of_the_mean_size": 23.8, "mean_absolute_difference_in_changes_between_members_as_percent_of_their_mean_size": 147.2}, "rev-vdW-DF2 against r²SCAN+rVV10": {"on_each_member's_sign": {"agree": 2, "disagree": 0}, "on_each_pair's_order": {"agree": 1, "disagree": 0}, "mean_difference": -0.245, "mean_absolute_difference_as_percent_of_the_mean_size": 3.1, "mean_absolute_difference_in_changes_between_members_as_percent_of_their_mean_size": 13.9}}}, {"quantity": "the energy to take off HfX₄(g), in eV", "methods_and_checks": ["r²SCAN+rVV10. Each value is one local removal from the lowest structure that a search found, with ligands from within 5 Å. What stays behind was only relaxed, so a value is an upper bound, and can jump by several eV between members with the atom that was within reach and how well its hole heals. All the methods share those structures, so their agreement doesn't make such a jump a trend in etching. None has been checked against a measurement. RPBE and rev-vdW-DF2 are single points on the r²SCAN+rVV10 structures and lattice, and of those only rev-vdW-DF2 has dispersion. The cell keeps the untreated lattice, so a modified layer can be strained. Energies have no zero-point, thermal or spin–orbit terms, and none is a barrier."], "members": [{"member": "F", "note": "Bonds cut: 5 Hf–N and 3 Hf–F. It had 1 of its 4 ligands, and took 3 from other atoms. Its own record lists a doubt.", "r²SCAN+rVV10": 4.32, "RPBE": 2.15, "rev-vdW-DF2": 3.71}, {"member": "Cl", "note": "Bonds cut: 5 Hf–N and 4 Hf–Cl. It had 1 of its 4 ligands, and took 3 from other atoms. Its own record lists a doubt.", "r²SCAN+rVV10": 4.27, "RPBE": 0.72, "rev-vdW-DF2": 3.83}], "agreement": {"margin": 0.03, "all methods": {"on_each_member's_sign": {"agree": 2, "disagree": 0}, "on_each_pair's_order": {"agree": 0, "disagree": 1}}, "RPBE against r²SCAN+rVV10": {"on_each_member's_sign": {"agree": 2, "disagree": 0}, "on_each_pair's_order": {"agree": 1, "disagree": 0}, "mean_difference": -2.86, "mean_absolute_difference_as_percent_of_the_mean_size": 66.6, "mean_absolute_difference_in_changes_between_members_as_percent_of_their_mean_size": 2760.0}, "rev-vdW-DF2 against r²SCAN+rVV10": {"on_each_member's_sign": {"agree": 2, "disagree": 0}, "on_each_pair's_order": {"agree": 0, "disagree": 1}, "mean_difference": -0.525, "mean_absolute_difference_as_percent_of_the_mean_size": 12.2, "mean_absolute_difference_in_changes_between_members_as_percent_of_their_mean_size": 340.0}}}]}